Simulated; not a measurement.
{"formula": "TaPd8Zn2", "space_group": "C2/m", "property": "electric field gradients and quadrupole couplings", "method": {"name": "r²SCAN", "program": "our DFT code", "known_error": "In our tests on 74 crystals, 83 quadrupole couplings of various elements lay typically 10% from the measured ones, and within 25% four times in five, though small ones can be far off."}, "notes": ["The gradients are for atoms at rest. Vzz is the tensor's principal value of largest size. A coupling is the size of eQVzz/h, for the isotope's tabulated quadrupole moment Q (Stone, IAEA, INDC(NDS)-0833, 2021). A site's number counts its element's sites in the structure's order.", "Spin–orbit coupling is left out, which can move the gradients at and beside Ta. In our tests it moved some heavy elements' by next to nothing, and Bi's in Bi₂Se₃ by over half."], "caution": "Some of these results are doubtful; see the notes after them.", "structure": {"cell": {"a": 13.853, "b": 3.984, "c": 6.189, "beta": 107.77}, "sites": [["Ta", "2a", 0, 0, 0], ["Pd", "4i", 0.0989, 0, 0.4559], ["Pd", "4i", 0.1804, 0, 0.9238], ["Pd", "4i", 0.3596, 0, 0.8088], ["Pd", "4i", 0.4571, 0, 0.27], ["Zn", "4i", 0.2792, 0, 0.355]], "relaxed_in": "r²SCAN", "starting_structure": "a calculated one from the Alexandria database"}, "values": {"sites": {"Ta": {"Vzz_1e21_V_per_m2": -2.46, "asymmetry": 0.78, "isotope": "181Ta", "quadrupole_coupling_size_MHz": 189, "highest_NQR_line_MHz": 37.8}, "Pd1": {"Vzz_1e21_V_per_m2": 4.7, "asymmetry": 0.63, "isotope": "105Pd", "quadrupole_coupling_size_MHz": 75.0, "highest_NQR_line_MHz": 21.1}, "Pd2": {"Vzz_1e21_V_per_m2": 5.16, "asymmetry": 0.43, "isotope": "105Pd", "quadrupole_coupling_size_MHz": 82.3, "highest_NQR_line_MHz": 23.9}, "Pd3": {"Vzz_1e21_V_per_m2": -7.9, "asymmetry": 0.45, "isotope": "105Pd", "quadrupole_coupling_size_MHz": 126, "highest_NQR_line_MHz": 36.5}, "Pd4": {"Vzz_1e21_V_per_m2": -5.83, "asymmetry": 0.29, "isotope": "105Pd", "quadrupole_coupling_size_MHz": 93.0, "highest_NQR_line_MHz": 27.4}, "Zn": {"Vzz_1e21_V_per_m2": -1.85, "asymmetry": 0.28, "Vzz_axis": "at 25° to its shortest bond (to Pd)", "isotope": "67Zn", "quadrupole_coupling_size_MHz": 5.45, "highest_NQR_line_MHz": 1.61}}}, "ground_state": {"method": "r²SCAN", "program": "our DFT code", "energy_above_hull_meV_per_atom": 65, "magnetic_order": "none"}, "notes_on_the_results": {"notes": ["The gradient at Pd1, Pd2, Pd3 and Pd4 is what is left of large parts that cancel. In our repeats of gradients over 0.3 × 10²¹ V/m² that passed our other checks, our DFT code's and VASP's sizes differed by over a quarter at 3 of 36 sites of Pd and 12 of 55 of Pt.", "At Ta, Pd1, Pd2, Pd3 and Pd4, a coarser mesh of k-points may change the gradient by up to a quarter, or by 0.04 × 10²¹ V/m² where it is small."]}, "run_times": {"this_property": ["Our DFT code, r²SCAN single point with electric field gradients, 2 runs (11 atoms): 16 s (600 k-points) and 35 s (1,280 k-points) on 16 vCPUs (AMD EPYC)."]}}